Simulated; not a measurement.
{"formula": "Zr2Ru5ZnSi2", "space_group": "P4/mbm", "property": "plasma frequency and Fermi velocity", "method": {"name": "r²SCAN", "program": "The DFT code and BoltzTraP2 26.3.1", "known_error": "In our tests on 28 metals, its plasma frequencies missed the measured ones by 13% in the median and were mostly too high, most of all in the magnets Fe and FeSn, at 1.7 and 2.6 times the measured."}, "notes": ["BoltzTraP2 interpolated the bands from 200 irreducible k-points. The sums over the Fermi surface are at 300 K, without spin–orbit coupling. The plasma frequency is Drude's, unscreened. All electrons are taken to have one mean free path λ, which isn't calculated. Correlations that make electrons heavier are left out."], "values": {"plasma_frequency_eV": 2.71, "rms_fermi_velocity_1e5_m_per_s": 2.9, "resistivity_times_mean_free_path_1e-16_ohm_m2": 21.9, "lowest_plasma_frequency_eV": 2.08, "highest_plasma_frequency_eV": 3.65, "resistivity_times_mean_free_path_along_best_axis_1e-16_ohm_m2": 13.1, "resistivity_times_mean_free_path_along_worst_axis_1e-16_ohm_m2": 33.2}, "structure": {"cell": {"a": 9.644, "c": 3.22}, "sites": [["Zr", "4g", 0.1725, 0.6725, 0], ["Ru", "2c", 0, 0.5, 0.5], ["Ru", "8j", 0.0657, 0.2077, 0.5], ["Zn", "2a", 0, 0, 0], ["Si", "4g", 0.3709, 0.8709, 0]], "relaxed_in": "r²SCAN", "starting_structure": "a calculated one from the Alexandria database"}, "ground_state": {"method": "r²SCAN", "program": "dft", "energy_above_hull_meV_per_atom": 25, "magnetic_order": "none"}, "notes_on_the_results": {"notes": ["The plasma frequency is 2.08 eV in the ab plane and 3.65 along c, with a root mean square of 2.71. On their own k-mesh, these sums have 0.50 states per eV and atom at the Fermi level.", "The resistivity times λ is 33.2 × 10⁻¹⁶ Ω m² in the ab plane and 13.1 along c, with a harmonic mean of 21.9."]}, "run_times": {"this_property": ["r²SCAN single point with band energies, 5 runs (20 atoms, 144 k-points): from 16 s (bands at 90 k-points) to 51 s (bands at 320 k-points) on 16 vCPUs, summing to 3.0 min.", "BoltzTraP2, band interpolation and Boltzmann transport, 3 runs (20 atoms, 13 bands): from 3 s (40 irreducible k-points) to 3 s (200 irreducible k-points) on 4 vCPUs (AMD EPYC), summing to 9 s.", "Together these used 49 vCPU-minutes."]}}